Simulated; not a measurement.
{"formula": "Fe2TiO5", "space_group": "C2/c", "property": "phonon spectrum", "method": {"name": "harmonic phonons by finite displacements in r²SCAN+U", "program": "The DFT code for the forces and phonopy 4.13 for the interpolation, with our own scripts for the force constants and sums", "known_error": "In our tests of r²SCAN on magnetic insulators, mostly with a U, the highest optical frequency at Γ, without any longitudinal shift, was typically 1% from the measured one and at worst 35% (17 crystals), and the entropy, which lacks the spins' part, up to 22% too low (4)."}, "notes": ["The force constants are from frozen waves at 16 distinct wavevectors, on a superlattice that is at least 14 Å across.", "The LO–TO splitting is from Born charges and ε∞ found by perturbation theory with PBEsol+U, on the crystal as relaxed in PBEsol+U, with a U of 3.5 eV on Fe, so the longitudinal modes and the highest frequency are less sure than the rest.", "The sums over the modes are given whether or not the crystal survives to each temperature, and leave out anharmonicity, thermal expansion and the spins' part.", "An instability between the calculated wavevectors could be missed, as could a weak one to a uniform strain.", "The Debye temperature is that of a Debye spectrum with the same mean frequency, and can lie far from the usual one, which rests on the sound waves.", "The dispersion's lines are in the reciprocal axes of the conventional cell, and run from Γ up to the wave that doubles the primitive cell. A point with * is interpolated, which is least sure for the lowest branches, and can make a real mode imaginary. At ζ = 0 the longitudinal modes have their shift for that direction.", "Wavevectors q are in the reciprocal axes of the conventional cell.", "The remaining notes are on the crystal's structure and ground state.", "A real form can lie above another if it is made at high pressure or temperature. DFT can also misrank two forms, as r²SCAN puts rutile above anatase, and hcp Co above bcc.", "In our tests on oxides, the gap in r²SCAN with a U missed measured ones by 0.5 eV on average, and was about as often too wide as too narrow.", "r²SCAN+U can choose the wrong magnetic order, or give one to a crystal that really has none."], "values": {"has_imaginary_modes": false, "highest_frequency_cm-1": 766, "optical_frequencies_at_gamma_cm-1": [95, 144, 153, 157, 174, 187, 196, 200, 211, 211, 242, 246, 272, 278, 287, 298, 313, 313, 333, 340, 356, 365, 372, 382, 384, 399, 413, 415, 418, 437, 440, 455, 474, 478, 502, 534, 534, 545, 577, 580, 615, 653, 663, 684, 745], "frequencies_at_zone_boundary_cm-1": {"q = (1, 0, 0)": [66, 101, 119, 131, 131, 147, 166, 169, 186, 210, 217, 220, 247, 248, 250, 267, 275, 287, 288, 305, 306, 308, 328, 351, 363, 366, 371, 387, 403, 409, 417, 422, 430, 455, 476, 479, 496, 520, 538, 544, 568, 597, 622, 641, 644, 669, 723, 759], "q = (1/2, 1/2, 0)": [84, 110, 125, 127, 141, 150, 155, 163, 182, 186, 212, 219, 234, 243, 258, 272, 276, 296, 301, 302, 314, 334, 335, 346, 356, 373, 383, 385, 404, 404, 426, 432, 456, 463, 480, 483, 486, 503, 512, 537, 552, 552, 630, 653, 662, 706, 721, 733], "q = (0, 0, 1/2)": [94, 94, 108, 108, 160, 160, 177, 177, 192, 192, 216, 216, 240, 240, 253, 253, 271, 271, 314, 314, 320, 320, 353, 353, 380, 380, 394, 394, 400, 400, 406, 406, 462, 462, 471, 471, 516, 516, 528, 528, 586, 586, 619, 619, 672, 672, 736, 736], "q = (1, 0, 1/2)": [111, 111, 118, 118, 164, 164, 182, 182, 200, 200, 225, 225, 241, 241, 263, 263, 278, 278, 310, 310, 323, 323, 344, 344, 352, 352, 390, 390, 404, 404, 435, 435, 448, 448, 462, 462, 482, 482, 538, 538, 586, 586, 631, 631, 658, 658, 747, 747], "q = (1/2, 1/2, 1/2)": [124, 126, 133, 136, 147, 156, 163, 164, 200, 201, 211, 221, 243, 244, 261, 263, 282, 282, 294, 322, 327, 333, 344, 345, 355, 357, 376, 382, 393, 407, 427, 439, 440, 454, 462, 480, 497, 502, 525, 526, 536, 552, 648, 650, 671, 692, 721, 732]}, "dispersion_cm-1": {"(ζ, 0, 0)": {"ζ = 0": [0, 0, 0, 95, 144, 153, 157, 178, 187, 196, 200, 211, 228, 246, 246, 272, 278, 288, 298, 313, 327, 333, 340, 356, 365, 382, 382, 399, 401, 415, 418, 437, 440, 455, 461, 478, 502, 523, 534, 534, 577, 580, 605, 615, 653, 684, 744, 745], "ζ = 1/2": [54, 73, 99, 128, 131, 145, 165, 170, 177, 201, 213, 216, 236, 245, 258, 264, 268, 281, 293, 303, 318, 328, 351, 353, 357, 369, 377, 395, 405, 413, 422, 427, 440, 447, 470, 475, 499, 522, 537, 546, 567, 589, 617, 627, 652, 671, 736, 764], "ζ = 1": [66, 101, 119, 131, 131, 147, 166, 169, 186, 210, 217, 220, 247, 248, 250, 267, 275, 287, 288, 305, 306, 308, 328, 351, 363, 366, 371, 387, 403, 409, 417, 422, 430, 455, 476, 479, 496, 520, 538, 544, 568, 597, 622, 641, 644, 669, 723, 759]}, "(0, ζ, 0)": {"ζ = 0": [0, 0, 0, 95, 153, 157, 159, 174, 187, 196, 200, 211, 224, 242, 272, 278, 287, 297, 298, 313, 313, 335, 356, 365, 366, 372, 384, 399, 413, 413, 418, 436, 440, 455, 474, 477, 502, 534, 534, 537, 545, 580, 615, 649, 663, 684, 687, 745], "ζ = 1/2": [84, 116, 121, 137, 144, 151, 155, 157, 170, 193, 210, 225, 225, 247, 259, 268, 272, 287, 287, 306, 326, 333, 347, 352, 362, 363, 380, 384, 407, 411, 419, 439, 458, 467, 468, 471, 484, 511, 520, 532, 546, 557, 640, 656, 660, 688, 727, 732], "ζ = 1": [66, 101, 119, 131, 131, 147, 166, 169, 186, 210, 217, 220, 247, 248, 250, 267, 275, 287, 288, 305, 306, 308, 328, 351, 363, 366, 371, 387, 403, 409, 417, 422, 430, 455, 476, 479, 496, 520, 538, 544, 568, 597, 622, 641, 644, 669, 723, 759]}, "(0, 0, ζ)": {"ζ = 0": [0, 0, 0, 126, 144, 153, 157, 187, 187, 196, 200, 211, 211, 246, 272, 278, 286, 288, 298, 313, 333, 340, 344, 356, 365, 374, 382, 399, 404, 415, 418, 437, 440, 455, 472, 478, 502, 534, 534, 542, 577, 580, 615, 616, 653, 684, 700, 745], "ζ = 1/4*": [50, 55, 102, 126, 132, 159, 166, 179, 183, 204, 210, 217, 217, 249, 262, 267, 274, 283, 307, 311, 330, 333, 341, 360, 371, 381, 381, 393, 401, 412, 413, 421, 456, 458, 471, 473, 508, 522, 529, 541, 581, 585, 617, 617, 660, 679, 715, 745], "ζ = 1/2": [94, 94, 108, 108, 160, 160, 177, 177, 192, 192, 216, 216, 240, 240, 253, 253, 271, 271, 314, 314, 320, 320, 353, 353, 380, 380, 394, 394, 400, 400, 406, 406, 462, 462, 471, 471, 516, 516, 528, 528, 586, 586, 619, 619, 672, 672, 736, 736]}}, "density_of_states": {"bin_width_cm-1": 40, "percent_of_modes": [0, 1, 4, 8, 7, 8, 8, 7, 9, 8, 7, 8, 5, 6, 2, 2, 5, 2, 4, 0]}, "mean_frequency_cm-1": 369, "mean_frequency_by_element_cm-1": {"Fe": 246, "Ti": 281, "O": 435}, "debye_temperature_of_the_mean_frequency_K": 707, "widest_gap_cm-1": 0, "zero_point_energy_meV_per_atom": 68.6, "vibrational_free_energy_meV_per_atom": {"50 K": 68, "100 K": 68, "200 K": 60, "298 K": 46, "600 K": -33, "1000 K": -194}, "vibrational_entropy_J_per_K_mol_atoms": {"50 K": 0.6, "100 K": 3.3, "200 K": 10.5, "298 K": 17.3, "600 K": 32.2, "1000 K": 44.3}, "isochoric_heat_capacity_J_per_K_mol_atoms": {"50 K": 1.8, "100 K": 6.5, "200 K": 14.7, "298 K": 18.9, "600 K": 23.1, "1000 K": 24.2}, "isochoric_specific_heat_at_298_K_J_per_g_K": 0.632, "mean_on_site_force_constant_N_per_m": {"Fe": 251, "Ti": 281, "O": 203}, "rms_displacement_along_one_axis_at_298_K_Å": {"Fe": 0.068, "Ti": 0.072, "O": 0.074}, "rms_displacement_along_one_axis_at_0_K_Å": {"Fe": 0.039, "Ti": 0.041, "O": 0.054}, "rms_displacement_by_axis_at_298_K_Å": {"Fe": {"a": 0.064, "b": 0.068, "c": 0.07}, "Ti": {"a": 0.076, "b": 0.064, "c": 0.079}, "O": {"a": 0.076, "b": 0.071, "c": 0.075}}}, "measured": ["Measured on Fe2TiO5 (pseudobrookite, Cmcm): heat capacity 164.3 J/(mol K) (298 K).", "Measured on Fe2TiO5 (pseudobrookite, Cmcm): standard entropy 156.48 J/(mol K), or 19.56 J/(K·mol of atoms) (298 K).", "Measured on Fe2TiO5 (pseudobrookite, Cmcm): standard entropy 156.48 J/(mol K) (298 K)."], "structure": {"cell": {"a": 10.143, "b": 5.028, "c": 7.053, "beta": 111.07}, "sites": [["Fe", "8f", 0.1353, 0.4954, 0.2282], ["Ti", "4a", 0, 0, 0], ["O", "4e", 0, 0.8135, 0.25], ["O", "8f", 0.0823, 0.3333, 0.4505], ["O", "8f", 0.1849, 0.1523, 0.1503]], "relaxed_in": "r²SCAN+U (U = 2.5 eV on Fe and 1.4 eV on Ti)", "starting_structure": "a calculated one from the Materials Project"}, "ground_state": {"method": "r²SCAN+U", "program": "dft", "energy_above_hull_meV_per_atom": 32, "magnetic_order": "antiferromagnetic"}, "notes_on_the_results": {"notes": ["The optical frequencies at Γ are without the shift of the longitudinal modes, which takes none above the highest.", "The zone's boundary is listed only where a wave doubles the cell. The softest mode there has 69% of its kinetic energy on Ti and 22% on Fe, and moves the atoms mostly along c. Ti moves furthest.", "The spectrum has no gap wider than 6 cm⁻¹.", "The forces are those of its calculated antiferromagnetic order at 0 K.", "The remaining notes are on the crystal's structure and ground state.", "Another structure of this formula, one from the Materials Project in space group Cmc2_1, lies 13 meV per atom below the crystal."]}, "run_times": {"this_property": ["r²SCAN+U single point, 268 runs (spin-polarised): from 32 s (32 atoms, 96 k-points) to 12 min (128 atoms, 24 k-points) on 16 vCPUs, summing to 18 h.", "PBEsol+U single point (32 atoms, 36 k-points, spin-polarised): 29 s on 4 vCPUs (AMD EPYC).", "PBEsol+U single point (32 atoms, 120 k-points, spin-polarised): 19 s on 16 vCPUs (AMD EPYC).", "PBEsol+U relaxation (32 atoms, 36 k-points, spin-polarised, 6 steps): 18 s on 16 vCPUs (AMD EPYC).", "PBEsol+U single point with band energies, 2 runs (32 atoms, 120 k-points, spin-polarised): 29 s (bands at 46 k-points) and 37 s (bands at 89 k-points) on 16 vCPUs (AMD EPYC).", "PBEsol+U DFPT permittivity and Born charges with their ground state (32 atoms, 50 k-points, 6×6×6 k-mesh for the field's response in a reduced basis, spin-polarised): 8.1 min on 32 vCPUs (AMD EPYC).", "phonopy, phonon spectrum and thermal properties from given force constants (16 atoms): 8 s on 4 vCPUs (AMD EPYC).", "phonopy, phonon density of states from given force constants (16 atoms): 4 s on 4 vCPUs (AMD EPYC).", "phonopy, phonon dispersion from given force constants (16 atoms): 1 s on 4 vCPUs (AMD EPYC).", "Together these used 295 vCPU-hours."]}}